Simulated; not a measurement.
{"what": "The passage of one Ta atom through monolayer h-BN with a single B vacancy, at 4% biaxial tension.", "series": ["Metals through monolayer h-BN with a single B vacancy, at 4% biaxial tension (the metal changes)", "Ta through monolayer h-BN with a single B vacancy, under biaxial tension (the strain changes)"], "method": "Plane-wave PAW DFT in our DFT code, with a smooth cutoff about 510 eV, Gaussian smearing of 0.01 eV, a dipole correction and a search for lower electronic states at each minimum and top. Structures, and every value that names no other method, are from r²SCAN+rVV10 on Γ alone, at its own lattice constant. The values of HSE06+rVV10, rev-vdW-DF2, RPBE are single points at those structures, and not their own minima or saddles. HSE06's rVV10 has our DFT code's own fitted damping. RPBE has no dispersion. The periodic cell is neutral, with one guest, and the sheet free-standing, with no substrate, metal film or field. Energies are static, with no zero-point or thermal terms, and with collinear spin and no spin–orbit coupling.", "search": "The learned potential PET-MAD-S 1.6 proposed the structures: it dropped the atom on up to ten spots of each face (or of one, where they're alike) and put it at 16 random places in the sheet, all within 2.3 Å of the defect's middle, and relaxed 8 ways through, of which 1 had its minima relaxed in DFT. The minima and tops given here were then relaxed in r²SCAN+rVV10, with every atom free and the cell fixed, the tops by a climbing elastic band. The atom was also dropped into the widest channel in r²SCAN+rVV10 itself. The path is the lowest over all those hops, which may be joined through copies by symmetry. Hops that looked far lower than the highest weren't climbed. No path was tried on which the atom stays behind in place of one of the sheet's, so a lower route may exist.", "lab_check": "The barriers are unchecked, as we found no measured one for a metal's passage through a known opening. Against related measurements, mostly on supported sheets or bulk crystals, r²SCAN+rVV10 missed two of our marks. Taking a top under the free atom's energy plus 0.3 eV as passable, it gave 4 of 5 reported outcomes (3 of them inferred with DFT's help), but not the only one that was blocked, Au at bilayer silica. For K on graphene it gave a binding 46% (0.46 eV) stronger, and a height just over 7% lower, than those on graphite, against marks of 25% and 7%. It met our marks on 6 bond lengths in graphene's holes (1.2% off on average; 4 are EXAFS fits of N-doped carbon powders) and on adatoms' sites and magnetism (5 of 6 right, but not Co's site).", "known_errors": "The search can miss a lower path or minimum. A second one, with other random starts and twice the effort, moved 5 of 58 random cases' barriers by over 0.1 eV: one down by 0.4 eV (53%), and four up by 8 to 14%. Another learned potential led DFT to a barrier over 0.1 eV lower in 2 of 27 (by 4 to 5%), and to such a deeper minimum in 1 of 28 (by 7% of its binding). Cells about twice as large moved 10 barriers by 0.05 eV on average (1.5% of their mean, but 45% of the smallest), and their binding energies by up to 7%, though the cases that depend most on the k-mesh weren't among them. In 4 cases VASP, on the same structures, differed by up to 0.02 eV in the barrier (at most 8%) and up to 0.13 eV in the binding energy (29% of that one).", "definitions": "A minimum counts if the guest has pulled none of the sheet's atoms from its place and lies within 3.1 Å of the defect's axis, or else only where no other was found. A landing is the lowest such one that an atom dropped from that side relaxed into, which can lie within the sheet, or at which the proposed paths stopped at over 0.5 Å from the middle on that side, if the way from there has the same top. A barrier is the path's top over that landing, so it leaves out the energy to get away again afterwards. The binding energy is the free atom's and the empty sheet's, less that of the deepest minimum that counts, which needn't lie on the path. A height is over the sheet's middle plane, as that lies about the atom. The solid metal is bcc Ta.", "empty_sheet": {"cell": "N36B35", "unstrained_lattice_constant_A": 2.499, "faces_are_alike": true, "widest_straight_channel_radius_to_the_nuclei_A": 1.78, "buckling_A": 0.0, "cell_moment_muB": {"r²SCAN+rVV10": 1.0, "HSE06+rVV10": 1.0, "rev-vdW-DF2": 1.0, "RPBE": 1.0}, "highest_filled_and_lowest_empty_level_from_the_upper_vacuum_eV": {"r²SCAN+rVV10": [-6.18, -4.76], "HSE06+rVV10": [-6.73, -4.4]}, "about": "This is the lowest form that was found from starts near the plain cut. One whose atoms have hopped to other sites could be lower.", "largest_move_as_the_opening_relaxed_A": 0.3}, "free_atom_moment_muB": {"r²SCAN+rVV10": 3.0, "HSE06+rVV10": 3.0, "rev-vdW-DF2": 3.0, "RPBE": 3.0}, "outcome": "In r²SCAN+rVV10 the cell's moment is 2 μB at the upper landing and 0 at the top, so the barrier assumes that the spin changes freely on the way. In r²SCAN+rVV10 the opening holds the atom 11.0 eV more tightly than the perfect sheet does, so getting away costs more than passing.", "energies": {"barrier_from_above_eV": {"r²SCAN+rVV10": 0.24, "HSE06+rVV10": 0.15, "rev-vdW-DF2": 0.15, "RPBE": 0.47}, "binding_energy_eV": {"r²SCAN+rVV10": 12.15, "HSE06+rVV10": 12.34, "rev-vdW-DF2": 12.09, "RPBE": 11.07}, "top_over_the_free_atom_eV": {"r²SCAN+rVV10": -11.91, "HSE06+rVV10": -12.18, "rev-vdW-DF2": -11.94, "RPBE": -10.6}, "deepest_minimum_over_the_solid_metal_eV": {"r²SCAN+rVV10": -3.84}, "top_over_the_solid_metal_eV": {"r²SCAN+rVV10": -3.6}, "deepest_minimum_over_an_adatom_on_the_perfect_sheet_eV": {"r²SCAN+rVV10": -11.02, "HSE06+rVV10": -11.31, "rev-vdW-DF2": -11.1, "RPBE": -10.71}, "top_over_an_adatom_on_the_perfect_sheet_eV": {"r²SCAN+rVV10": -10.79, "HSE06+rVV10": -11.15, "rev-vdW-DF2": -10.95, "RPBE": -10.25}}, "agreement": {"barrier_from_above": "The 4 functionals span 0.32 eV (133% of r²SCAN+rVV10's value), and agree on the sign.", "binding_energy": "The 4 functionals span 1.27 eV (10% of r²SCAN+rVV10's value), and agree on the sign.", "top_over_the_free_atom": "The 4 functionals span 1.58 eV (13% of r²SCAN+rVV10's value), and agree on the sign."}, "landing_from_above": {"height_A": 0.99, "nearest_neighbours_A": {"N": [1.93, 1.96, 1.97]}, "guest_hirshfeld_moment_muB": 1.68, "guest_bader_charge_e": 1.63, "largest_move_of_a_sheet_atom_A": 0.24, "cell_moment_muB": {"r²SCAN+rVV10": 2.0, "HSE06+rVV10": 2.0, "rev-vdW-DF2": 2.0, "RPBE": 2.0}, "highest_filled_and_lowest_empty_level_from_the_upper_vacuum_eV": {"r²SCAN+rVV10": [-3.12, -2.47], "HSE06+rVV10": [-3.65, -2.02]}}, "top_of_the_path": {"height_A": 0.01, "nearest_neighbours_A": {"N": [1.88, 1.88, 1.88]}, "guest_hirshfeld_moment_muB": 0.0, "guest_bader_charge_e": 1.61, "largest_move_of_a_sheet_atom_A": 0.31, "cell_moment_muB": {"r²SCAN+rVV10": 0.0, "HSE06+rVV10": 0.0, "rev-vdW-DF2": 0.0, "RPBE": 0.0}, "highest_filled_and_lowest_empty_level_from_the_upper_vacuum_eV": {"r²SCAN+rVV10": [-3.52, -1.94], "HSE06+rVV10": [-3.88, -1.68]}, "energy_of_bending_the_sheet_alone_eV": 0.74}, "path": {"about": "From above to below, in r²SCAN+rVV10. Energies count from the landing from above, and the images' include the smearing's entropy.", "steps": [{"minimum_eV": 0.0, "height_A": 0.99, "nearest_neighbours_A": {"N": [1.93, 1.96, 1.97]}}, {"hop": "climbed", "top_eV": 0.24, "images_height_A": [0.99, 0.62, 0.01, -0.61, -0.99], "images_eV": [0.0, 0.02, 0.24, 0.02, 0.0], "images_cell_moment_muB": [2.0, 0.0, 0.0, 0.0, 2.0]}, {"minimum_eV": 0.0, "height_A": -0.99, "nearest_neighbours_A": {"N": [1.93, 1.96, 1.97]}}], "crosses_this_far_from_the_axis_A": 0.0}, "structures": {"about": "Cartesian positions in Å, from r²SCAN+rVV10, of the guest and of 24 of the sheet's atoms about its way.", "cell": [[15.596, 0.0, 0.0], [-7.798, 13.507, 0.0], [0.0, 0.0, 14.0]], "empty": ["N 1.55 -0.91 0.00", "B -1.35 2.31 0.00", "N -0.01 1.80 0.00", "N -1.32 3.81 0.00", "B 1.33 -2.32 0.00", "N 2.64 -3.05 0.00", "B 2.66 0.01 0.00", "N 3.95 -0.76 0.00", "B 1.34 2.30 0.00", "N 2.62 1.51 0.00", "B 0.00 4.53 0.00", "N 1.31 3.80 0.00", "B 3.93 -2.27 0.00", "B 3.91 2.26 0.00", "N -3.95 -0.76 0.00", "B -3.92 -2.26 0.00", "N -2.63 -3.04 0.00", "B -2.66 0.02 0.00", "N -1.54 -0.89 0.00", "B -3.92 2.26 0.00", "N -2.62 1.52 0.00", "B 0.00 -4.52 0.00", "B -1.32 -2.31 0.00", "N 0.00 -3.03 0.00"], "landing_from_above": ["Ta -0.01 0.04 1.08", "N 1.48 -0.88 0.19", "B -1.33 2.36 0.08", "N 0.00 1.77 0.24", "N -1.33 3.83 -0.02", "B 1.36 -2.33 0.07", "N 2.64 -3.06 -0.02", "B 2.67 -0.03 0.06", "N 3.96 -0.76 -0.02", "B 1.33 2.37 0.08", "N 2.60 1.51 0.06", "B 0.00 4.55 -0.02", "N 1.33 3.83 -0.02", "B 3.93 -2.27 -0.02", "B 3.91 2.26 0.02", "N -3.96 -0.76 -0.02", "B -3.93 -2.27 -0.02", "N -2.65 -3.06 -0.02", "B -2.67 -0.03 0.06", "N -1.49 -0.89 0.19", "B -3.91 2.26 0.02", "N -2.60 1.51 0.06", "B 0.00 -4.53 0.01", "B -1.37 -2.34 0.07", "N 0.00 -3.03 0.06"], "top_of_the_path": ["Ta -0.01 -0.01 0.02", "N 1.61 -0.94 0.17", "B -1.35 2.40 0.03", "N -0.01 1.86 0.18", "N -1.34 3.86 -0.01", "B 1.41 -2.37 0.03", "N 2.67 -3.09 -0.01", "B 2.75 -0.03 0.09", "N 4.01 -0.77 0.02", "B 1.34 2.40 0.10", "N 2.62 1.51 0.10", "B 0.00 4.57 0.01", "N 1.34 3.86 0.02", "B 3.96 -2.28 0.01", "B 3.92 2.26 0.05", "N -4.01 -0.77 -0.02", "B -3.95 -2.28 -0.02", "N -2.67 -3.09 -0.02", "B -2.75 -0.04 -0.11", "N -1.62 -0.93 -0.30", "B -3.92 2.26 -0.02", "N -2.62 1.51 -0.04", "B 0.00 -4.52 -0.02", "B -1.41 -2.36 -0.11", "N 0.00 -3.02 -0.04"]}, "run_times": ["relaxation with r²SCAN+rVV10 in our DFT code (2 atoms): 4 s on 8 vCPUs (AMD EPYC).", "starting structures, relaxed by the learned potential PET-MAD-S 1.6 (71 atoms): 55 s on 4 vCPUs (AMD EPYC).", "r²SCAN+rVV10 relaxations in our DFT code, with searches for lower electronic states, 17 runs (71 to 72 atoms): 84 to 446 s each on 16 vCPUs (AMD EPYC, Intel Xeon).", "a search for resting places and paths, by the learned potential PET-MAD-S 1.6 (72 atoms): 310 s on 8 vCPUs (AMD EPYC).", "r²SCAN+rVV10 climbing elastic band in our DFT code, with a search for lower electronic states at its top (72 atoms): 1,555 s on 16 vCPUs (Intel Xeon).", "single points in our DFT code, with searches for lower electronic states, by r²SCAN+rVV10, rev-vdW-DF2, RPBE, 4 runs (1 to 72 atoms): 75 to 797 s each on 16 vCPUs (AMD EPYC, Intel Xeon).", "HSE06+rVV10 single point in our DFT code, started from r²SCAN+rVV10's, with searches for lower electronic states, 2 runs (72 atoms): 27 to 57 s each on one H100.", "single points in our DFT code, with searches for lower electronic states, by r²SCAN+rVV10 (71 atoms): 52 s on 16 vCPUs (AMD EPYC).", "HSE06+rVV10 single point in our DFT code, started from r²SCAN+rVV10's, with searches for lower electronic states, 2 runs (1 to 71 atoms): 21 to 28 s each on one H200.", "r²SCAN+rVV10 relaxation of the solid metal in our DFT code (1 atoms): 22 s on 8 vCPUs (AMD EPYC)."]}